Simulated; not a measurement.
{"series": "the reactions of one O vacancy (at O194, a vacancy of O) in a stack of amorphous Al₂O₃ on amorphous InGaZnO₄, by the reagent", "what_changes": "the reagent", "about": "These values are gathered from the members' own records, and the series may have further members that aren't given here. A pair of members is compared in the methods that have both. The methods disagree on it if two put it in opposite orders, each by more than any stated margin, and it's otherwise too close to tell if one is within that margin. Signs are counted likewise. A percentage is null where the mean size is within the margin. Agreement between methods doesn't show that they're right.", "quantities": [{"quantity": "the barrier from the start, in eV", "methods_and_checks": [{"for": ["H that leaves", "a proton that strips its H"], "about": "Plane-wave PAW DFT, with waves that fade out about a cutoff of 510 eV and end at 561, the one k-point (¼, ¼, ¼) and 0.01 eV of Gaussian smearing. A learned potential proposed each route, and r²SCAN and HSE06 each relaxed its ends and its elastic band, unless a member's note says otherwise. The other hybrids are single points on HSE06's path, and the other functionals on r²SCAN's. Each member has its own lowest route, so the partner atoms can differ, as well as what the series changes. A route has a start and an end. Each is this route's own local minimum, with the reactants or the products side by side, and their lowest form can lie well under it. Against 10 measured activation energies of H₂'s reaction with dangling bonds and of the H's loss, with zero-point terms, HSE06 was 0.35 eV off on average (16% of their size). That missed our marks, but beat predicting no change between like cases. The others' mean misses were: HISS 0.36 eV (17%), r²SCAN 0.39 eV (18%). At the Si and Ge of a channel, its barriers counted from H₂ in the gas were on average 0.33 eV too low (21%), and its energies to free an H atom 0.48 eV too high (18%). Some of the measured barriers count from H₂ dissolved in the oxide, which could move that first error by 0.1 eV (6%) either way. Those are all in Si, SiGe, SiC or SiO₂, and no other material's, passivant's or step's energy was checked."}, {"for": ["H₂"], "about": "Plane-wave PAW DFT, with waves that fade out about a cutoff of 510 eV and end at 561, the one k-point (¼, ¼, ¼) and 0.01 eV of Gaussian smearing. A learned potential proposed each route, and r²SCAN and HSE06 each relaxed its ends and its elastic band, unless a member's note says otherwise. The other hybrids are single points on HSE06's path, and the other functionals on r²SCAN's. Each member has its own lowest route, so the partner atoms can differ, as well as what the series changes. A route has a start and an end. Each is this route's own local minimum, with the reactants or the products side by side, and their lowest form can lie well under it. A site alone was relaxed once from the clean stack's structure, with no search for lower forms. Against 10 measured activation energies of H₂'s reaction with dangling bonds and of the H's loss, with zero-point terms, HSE06 was 0.35 eV off on average (16% of their size). That missed our marks, but beat predicting no change between like cases. The others' mean misses were: HISS 0.36 eV (17%), r²SCAN 0.39 eV (18%). At the Si and Ge of a channel, its barriers counted from H₂ in the gas were on average 0.33 eV too low (21%), and its energies to free an H atom 0.48 eV too high (18%). Some of the measured barriers count from H₂ dissolved in the oxide, which could move that first error by 0.1 eV (6%) either way. Those are all in Si, SiGe, SiC or SiO₂, and no other material's, passivant's or step's energy was checked."}], "members": [{"member": "H that leaves", "note": "The step is H in the O vacancy → the vacancy + H on a nearby anion, in a cell of charge +1. In HSE06 an atom over 5 Å away moves by over 0.4 Å between the ends, so the energies may include a change in the stack itself. In HSE06 the path passes a well of at least 0.32 eV, so it is more than one step, and only one of its tops was climbed. In r²SCAN another route's end, with the products placed otherwise, lies 0.33 eV under this one's, so the barrier from there is that much higher. The two paths differ in whether Al162–O239, Al177–O207 and Al177–Al181 change, so some of the functionals' spread may come from that.", "HSE06": 2.3, "HISS": 2.52, "r²SCAN": 2.53}, {"member": "H₂", "note": "The step is the O vacancy + H₂ → 2 H on its cations. The two paths differ in whether O73–Al181 and Al160–Al177 change, so some of the functionals' spread may come from that.", "HSE06": 1.36, "HISS": 1.4, "r²SCAN": 1.29, "r²SCAN+rVV10": 1.3, "RPBE": 1.4}, {"member": "a proton that strips its H", "note": "The step is H in the O vacancy + H on a nearby anion → the vacancy + H₂, in a cell of charge +2. The two functionals' paths differ, so only the values on HSE06's are given here. The two paths differ in whether Zn46–O231, Zn46–O92, Zn46–O136, O73–Al181 and O89–Al143 change, so some of the functionals' spread may come from that. HSE06's start and end relaxed to another structure than r²SCAN's, with an atom over 0.7 Å away, so their reaction energies and the barriers from there can't be compared.", "HSE06": 1.41, "HISS": 1.48}], "agreement": {"margin": 0.05, "all methods": {"on_each_member's_sign": {"agree": 3, "disagree": 0}, "on_each_pair's_order": {"agree": 2, "disagree": 0, "too_close_to_tell": 1}}, "HISS against HSE06": {"on_each_member's_sign": {"agree": 3, "disagree": 0}, "on_each_pair's_order": {"agree": 2, "disagree": 0, "too_close_to_tell": 1}, "mean_difference": 0.11, "mean_absolute_difference_as_percent_of_the_mean_size": 6.5, "mean_absolute_difference_in_changes_between_members_as_percent_of_their_mean_size": 19.1}, "r²SCAN against HSE06": {"on_each_member's_sign": {"agree": 2, "disagree": 0}, "on_each_pair's_order": {"agree": 1, "disagree": 0}, "mean_difference": 0.08, "mean_absolute_difference_as_percent_of_the_mean_size": 8.2, "mean_absolute_difference_in_changes_between_members_as_percent_of_their_mean_size": 31.9}}}, {"quantity": "the reverse barrier, in eV", "methods_and_checks": [{"for": ["H that leaves", "a proton that strips its H"], "about": "Plane-wave PAW DFT, with waves that fade out about a cutoff of 510 eV and end at 561, the one k-point (¼, ¼, ¼) and 0.01 eV of Gaussian smearing. A learned potential proposed each route, and r²SCAN and HSE06 each relaxed its ends and its elastic band, unless a member's note says otherwise. The other hybrids are single points on HSE06's path, and the other functionals on r²SCAN's. Each member has its own lowest route, so the partner atoms can differ, as well as what the series changes. A route has a start and an end. Each is this route's own local minimum, with the reactants or the products side by side, and their lowest form can lie well under it. Against 10 measured activation energies of H₂'s reaction with dangling bonds and of the H's loss, with zero-point terms, HSE06 was 0.35 eV off on average (16% of their size). That missed our marks, but beat predicting no change between like cases. The others' mean misses were: HISS 0.36 eV (17%), r²SCAN 0.39 eV (18%). At the Si and Ge of a channel, its barriers counted from H₂ in the gas were on average 0.33 eV too low (21%), and its energies to free an H atom 0.48 eV too high (18%). Some of the measured barriers count from H₂ dissolved in the oxide, which could move that first error by 0.1 eV (6%) either way. Those are all in Si, SiGe, SiC or SiO₂, and no other material's, passivant's or step's energy was checked."}, {"for": ["H₂"], "about": "Plane-wave PAW DFT, with waves that fade out about a cutoff of 510 eV and end at 561, the one k-point (¼, ¼, ¼) and 0.01 eV of Gaussian smearing. A learned potential proposed each route, and r²SCAN and HSE06 each relaxed its ends and its elastic band, unless a member's note says otherwise. The other hybrids are single points on HSE06's path, and the other functionals on r²SCAN's. Each member has its own lowest route, so the partner atoms can differ, as well as what the series changes. A route has a start and an end. Each is this route's own local minimum, with the reactants or the products side by side, and their lowest form can lie well under it. A site alone was relaxed once from the clean stack's structure, with no search for lower forms. Against 10 measured activation energies of H₂'s reaction with dangling bonds and of the H's loss, with zero-point terms, HSE06 was 0.35 eV off on average (16% of their size). That missed our marks, but beat predicting no change between like cases. The others' mean misses were: HISS 0.36 eV (17%), r²SCAN 0.39 eV (18%). At the Si and Ge of a channel, its barriers counted from H₂ in the gas were on average 0.33 eV too low (21%), and its energies to free an H atom 0.48 eV too high (18%). Some of the measured barriers count from H₂ dissolved in the oxide, which could move that first error by 0.1 eV (6%) either way. Those are all in Si, SiGe, SiC or SiO₂, and no other material's, passivant's or step's energy was checked."}], "members": [{"member": "H that leaves", "note": "The step is H in the O vacancy → the vacancy + H on a nearby anion, in a cell of charge +1. In HSE06 an atom over 5 Å away moves by over 0.4 Å between the ends, so the energies may include a change in the stack itself. In HSE06 the path passes a well of at least 0.32 eV, so it is more than one step, and only one of its tops was climbed. In r²SCAN another route's end, with the products placed otherwise, lies 0.33 eV under this one's, so the barrier from there is that much higher. The two paths differ in whether Al162–O239, Al177–O207 and Al177–Al181 change, so some of the functionals' spread may come from that.", "HSE06": 1.01, "HISS": 1.19, "r²SCAN": 1.14}, {"member": "H₂", "note": "The step is the O vacancy + H₂ → 2 H on its cations. The two paths differ in whether O73–Al181 and Al160–Al177 change, so some of the functionals' spread may come from that.", "HSE06": 2.03, "HISS": 2.24, "r²SCAN": 1.96, "r²SCAN+rVV10": 1.94, "RPBE": 1.73}, {"member": "a proton that strips its H", "note": "The step is H in the O vacancy + H on a nearby anion → the vacancy + H₂, in a cell of charge +2. The two functionals' paths differ, so only the values on HSE06's are given here. The two paths differ in whether Zn46–O231, Zn46–O92, Zn46–O136, O73–Al181 and O89–Al143 change, so some of the functionals' spread may come from that. HSE06's start and end relaxed to another structure than r²SCAN's, with an atom over 0.7 Å away, so their reaction energies and the barriers from there can't be compared.", "HSE06": 0.52, "HISS": 0.5}], "agreement": {"margin": 0.05, "all methods": {"on_each_member's_sign": {"agree": 3, "disagree": 0}, "on_each_pair's_order": {"agree": 3, "disagree": 0}}, "HISS against HSE06": {"on_each_member's_sign": {"agree": 3, "disagree": 0}, "on_each_pair's_order": {"agree": 3, "disagree": 0}, "mean_difference": 0.123, "mean_absolute_difference_as_percent_of_the_mean_size": 11.5, "mean_absolute_difference_in_changes_between_members_as_percent_of_their_mean_size": 15.2}, "r²SCAN against HSE06": {"on_each_member's_sign": {"agree": 2, "disagree": 0}, "on_each_pair's_order": {"agree": 1, "disagree": 0}, "mean_difference": 0.03, "mean_absolute_difference_as_percent_of_the_mean_size": 6.6, "mean_absolute_difference_in_changes_between_members_as_percent_of_their_mean_size": 19.6}}}, {"quantity": "the reaction energy, in eV", "methods_and_checks": [{"for": ["H that leaves", "a proton that strips its H"], "about": "Plane-wave PAW DFT, with waves that fade out about a cutoff of 510 eV and end at 561, the one k-point (¼, ¼, ¼) and 0.01 eV of Gaussian smearing. A learned potential proposed each route, and r²SCAN and HSE06 each relaxed its ends and its elastic band, unless a member's note says otherwise. The other hybrids are single points on HSE06's path, and the other functionals on r²SCAN's. Each member has its own lowest route, so the partner atoms can differ, as well as what the series changes. A route has a start and an end. Each is this route's own local minimum, with the reactants or the products side by side, and their lowest form can lie well under it. Against 10 measured activation energies of H₂'s reaction with dangling bonds and of the H's loss, with zero-point terms, HSE06 was 0.35 eV off on average (16% of their size). That missed our marks, but beat predicting no change between like cases. The others' mean misses were: HISS 0.36 eV (17%), r²SCAN 0.39 eV (18%). At the Si and Ge of a channel, its barriers counted from H₂ in the gas were on average 0.33 eV too low (21%), and its energies to free an H atom 0.48 eV too high (18%). Some of the measured barriers count from H₂ dissolved in the oxide, which could move that first error by 0.1 eV (6%) either way. Those are all in Si, SiGe, SiC or SiO₂, and no other material's, passivant's or step's energy was checked."}, {"for": ["H₂"], "about": "Plane-wave PAW DFT, with waves that fade out about a cutoff of 510 eV and end at 561, the one k-point (¼, ¼, ¼) and 0.01 eV of Gaussian smearing. A learned potential proposed each route, and r²SCAN and HSE06 each relaxed its ends and its elastic band, unless a member's note says otherwise. The other hybrids are single points on HSE06's path, and the other functionals on r²SCAN's. Each member has its own lowest route, so the partner atoms can differ, as well as what the series changes. A route has a start and an end. Each is this route's own local minimum, with the reactants or the products side by side, and their lowest form can lie well under it. A site alone was relaxed once from the clean stack's structure, with no search for lower forms. Against 10 measured activation energies of H₂'s reaction with dangling bonds and of the H's loss, with zero-point terms, HSE06 was 0.35 eV off on average (16% of their size). That missed our marks, but beat predicting no change between like cases. The others' mean misses were: HISS 0.36 eV (17%), r²SCAN 0.39 eV (18%). At the Si and Ge of a channel, its barriers counted from H₂ in the gas were on average 0.33 eV too low (21%), and its energies to free an H atom 0.48 eV too high (18%). Some of the measured barriers count from H₂ dissolved in the oxide, which could move that first error by 0.1 eV (6%) either way. Those are all in Si, SiGe, SiC or SiO₂, and no other material's, passivant's or step's energy was checked."}], "members": [{"member": "H that leaves", "note": "The step is H in the O vacancy → the vacancy + H on a nearby anion, in a cell of charge +1. In HSE06 an atom over 5 Å away moves by over 0.4 Å between the ends, so the energies may include a change in the stack itself. In HSE06 the path passes a well of at least 0.32 eV, so it is more than one step, and only one of its tops was climbed. In r²SCAN another route's end, with the products placed otherwise, lies 0.33 eV under this one's, so the barrier from there is that much higher. The two paths differ in whether Al162–O239, Al177–O207 and Al177–Al181 change, so some of the functionals' spread may come from that.", "HSE06": 1.3, "HISS": 1.32, "r²SCAN": 1.38}, {"member": "H₂", "note": "The step is the O vacancy + H₂ → 2 H on its cations. The two paths differ in whether O73–Al181 and Al160–Al177 change, so some of the functionals' spread may come from that.", "HSE06": -0.67, "HISS": -0.84, "r²SCAN": -0.68, "r²SCAN+rVV10": -0.64, "RPBE": -0.33}, {"member": "a proton that strips its H", "note": "The step is H in the O vacancy + H on a nearby anion → the vacancy + H₂, in a cell of charge +2. The two functionals' paths differ, so only the values on HSE06's are given here. The two paths differ in whether Zn46–O231, Zn46–O92, Zn46–O136, O73–Al181 and O89–Al143 change, so some of the functionals' spread may come from that. HSE06's start and end relaxed to another structure than r²SCAN's, with an atom over 0.7 Å away, so their reaction energies and the barriers from there can't be compared.", "HSE06": 0.89, "HISS": 0.98}], "agreement": {"margin": 0.05, "all methods": {"on_each_member's_sign": {"agree": 3, "disagree": 0}, "on_each_pair's_order": {"agree": 3, "disagree": 0}}, "HISS against HSE06": {"on_each_member's_sign": {"agree": 3, "disagree": 0}, "on_each_pair's_order": {"agree": 3, "disagree": 0}, "mean_difference": -0.02, "mean_absolute_difference_as_percent_of_the_mean_size": 9.8, "mean_absolute_difference_in_changes_between_members_as_percent_of_their_mean_size": 13.2}, "r²SCAN against HSE06": {"on_each_member's_sign": {"agree": 2, "disagree": 0}, "on_each_pair's_order": {"agree": 1, "disagree": 0}, "mean_difference": 0.035, "mean_absolute_difference_as_percent_of_the_mean_size": 4.6, "mean_absolute_difference_in_changes_between_members_as_percent_of_their_mean_size": 4.6}}}]}